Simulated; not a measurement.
{"formula": "GdDyZn2As2O2", "space_group": "P4mm", "property": "magnetic ground state among collinear orders", "method": {"name": "r²SCAN", "program": "our DFT code", "known_error": "On compounds whose moments are Gd's in our tests, it told rightly whether a magnet has a net moment or is an antiferromagnet in 74 of 88, and gave a net moment to 14 of the 68 antiferromagnets. Its competing phases and elements may have used any of our builds. Put on one zero, their energies agreed within 0.13 meV per atom in nine of ten, but about one magnetic run in fifty ended in another state."}, "notes": ["The moments are spins alone, and a site's is that within a sphere whose radius is about 0.4 of its atom's shortest bond.", "Dy is calculated as trivalent, with its 4f electrons held in the core, so their moment and levels are left out. Its PAW file is pslibrary's, regenerated with an added f projector that was set by agreement with VASP.", "The gap in r²SCAN is typically 20 to 30% too narrow, by our tests."], "caution": "Some of these results are doubtful; see the notes after them.", "values": {"magnetic_order_without_the_4f_moments_of_Dy": "antiferromagnetic", "kind_of_order_is_decided_in_this_method": true, "net_moment_without_the_4f_moments_of_Dy_μB_per_formula_unit": 0.0, "site_moments_without_the_4f_moments_of_Dy_μB": {"Gd": [6.85, -6.85]}, "list_of_orders": [{"order": "the ground state's order (spins opposed in all of the Gd–Gd pairs at 3.95 Å and none at 8.89 Å)", "energy_meV_per_magnetic_atom": -2.3}, {"order": "spins opposed in all of the Gd–Gd pairs at 3.95 Å and all at 8.89 Å", "energy_meV_per_magnetic_atom": -2.2}, {"order": "spins opposed in half of the Gd–Gd pairs at 3.95 Å and all at 8.89 Å", "energy_meV_per_magnetic_atom": -1.1}, {"order": "spins opposed in half of the Gd–Gd pairs at 3.95 Å and none at 8.89 Å", "energy_meV_per_magnetic_atom": -1.0}, {"order": "parallel spins", "energy_meV_per_magnetic_atom": 0}]}, "structure": {"cell": {"a": 3.948, "c": 8.89}, "sites": [["Gd", "1a", 0, 0, 0], ["Dy", "1b", 0.5, 0.5, 0.2485], ["Zn", "2c", 0.5, 0, 0.6254], ["As", "1a", 0, 0, 0.4463], ["As", "1b", 0.5, 0.5, 0.8053], ["O", "2c", 0.5, 0, 0.1285]], "relaxed_in": "r²SCAN", "starting_structure": "a calculated one from the Open Quantum Materials Database"}, "ground_state": {"method": "r²SCAN", "program": "our DFT code", "energy_above_hull_meV_per_atom": 1}, "notes_on_the_results": {"notes": ["By their coarse meshes of k-points, the list's energies can be several meV off.", "Spins are opposed in all of the Gd–Gd pairs at 3.95 Å and in none at 5.58 Å. The spins form alternating (110) layers, 2.8 Å apart.", "This is the lowest state found from six collinear starts. The list's distances and energies, per Gd, are from rougher runs with fewer k-points, on the structure relaxed from parallel spins. With the full k-points, and relaxed only where that promised a gain, this state lies 2.2 meV per Gd below parallel spins. Relaxing this order promised next to no gain, so its structure is the one to which the parallel start relaxed. The list leaves out further states, from 0.0 up."]}}